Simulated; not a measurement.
{"formula": "Zr2Fe3Sn", "space_group": "P6_3/mmc", "property": "Mössbauer parameters", "of": {"nucleus": "119Sn"}, "method": {"name": "r²SCAN", "program": "dft", "known_error": "In our tests its isomer shifts missed 27 measured ones by 0.12 mm/s on average, and its splittings were typically a quarter off, and too large for tin(II)."}, "notes": ["The parameters are for atoms at rest. Velocities are for the γ ray of 23.87 keV. The splitting has the sign of eQVzz, for the excited level's tabulated quadrupole moment Q of −132 mb (Stone, IAEA, INDC(NDS)-0833, 2021).", "The hyperfine field rests on the calculated magnetic order, leaves out its orbital and dipolar parts, and isn't given as a value. At Sb in Pd₂MnSb it was 15% too large (Phys. Rev. C 13, OSTI 7362589).", "The isomer shift is against CaSnO₃ or SnO₂, from the density at the nucleus by a straight line that is fitted to the measured shifts of 27 sites. How well it ranks similar crystals hasn't been tested.", "Spin–orbit coupling is left out, which can move the gradients at and beside Sn. In our tests it moved some heavy elements' by next to nothing, and Bi's in Bi₂Se₃ by over half.", "The gradients are those of the magnetic state, whose order, uneven filling of the orbitals or slight distortion can give a site a gradient or an asymmetry that the structure's symmetry forbids.", "The remaining notes are on the crystal's structure and ground state.", "r²SCAN puts the magnetic metals Cr, Fe and Co too low in energy beside many of their compounds, so one that has been made can seem unstable, most of all where that element is among its competing phases.", "r²SCAN can give a metal moments that are too large, or that the real one lacks, and can choose the wrong order."], "structure": {"cell": {"a": 5.156, "c": 8.599}, "sites": [["Zr", "4f", "1/3", "2/3", 0.0674], ["Fe", "6h", 0.8233, 0.6466, 0.25], ["Sn", "2a", 0, 0, 0]], "relaxed_in": "r²SCAN", "starting_structure": "a guess, made by putting other elements into another crystal's structure, and relaxing or resizing it with learned potentials"}, "values": {"sites": {"Sn": {"isomer_shift_mm_per_s": 1.45, "quadrupole_splitting_mm_per_s": 0.18, "Vzz_1e21_V_per_m2": -2.19, "asymmetry": 0, "Vzz_axis": "along c", "contact_hyperfine_field_T": null}}}, "ground_state": {"method": "r²SCAN", "program": "dft", "energy_above_hull_meV_per_atom": 75, "magnetic_order": "ferrimagnetic"}, "notes_on_the_results": {"notes": ["At Sn the calculation gives a contact hyperfine field of +9.5 T, counted as positive along the crystal's net spin moment.", "By Löwdin's projections, Sn's valence shell holds 1.35 s and 3.43 p electrons, of which the p orbital along the axis of Vzz holds 1.18 electrons, and the two across it 1.13 each on average. These counts move charge from anions to cations, so they compare only between sites with like neighbours, and to about 0.03 electron. In our tests an imbalance of under 0.2 electron followed the gradient poorly. In a few test crystals an s electron was worth about +3.6 mm/s of shift, and a p electron −0.4."]}, "run_times": {"this_property": ["r²SCAN single point with electric field gradients, 2 runs (12 atoms, spin-polarised): 17 s (600 k-points) and 53 s (1,176 k-points) on 16 vCPUs (AMD EPYC).", "r²SCAN single point (12 atoms, 600 k-points, spin-polarised): 28 s on 16 vCPUs (AMD EPYC).", "Together these used 26 vCPU-minutes."]}}